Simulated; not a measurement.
{"formula": "Ba3PdSn2O9", "space_group": "P-3m1", "property": "elastic stiffness", "method": {"name": "r²SCAN, from the stresses under strains of about 1% with the atoms relaxed, at 0 K", "program": "dft", "known_error": "In our tests of r²SCAN on semiconductors and insulators without moments, the bulk modulus was typically 6% from the measured one (167 crystals), and the shear modulus 4%, mostly too high (57)."}, "notes": ["The constants are the independent ones, in Voigt's notation, with x along a and y in the plane of a and b.", "The first three moduli are a polycrystal's, as Hill's means of Reuss's and Voigt's bounds, and they give the sound speeds and the Debye temperature. The hydrostatic bulk modulus is a single crystal's, in the limit of zero pressure. The minimum conductivity is Cahill's estimate of what vibrations alone would carry in the same solid fully disordered, at high temperature, and isn't the crystal's.", "An elastically stable crystal can still have unstable vibrations.", "The values leave out spin–orbit coupling.", "The remaining notes are on the crystal's structure and ground state.", "The gap of an oxide of Zn, Cd, In or tetravalent Sn in r²SCAN is often half the real one."], "values": {"bulk_modulus_GPa": 155, "shear_modulus_GPa": 99.5, "young_modulus_GPa": 246, "poisson_ratio": 0.24, "elastically_stable": true, "elastic_constants_GPa": {"C11": 285, "C12": 88.3, "C13": 90.6, "C33": 282, "C44": 103, "C14": -4.9}, "density_g_per_cm3": 7.24, "hydrostatic_bulk_modulus_GPa": 155, "bulk_modulus_bounds_GPa": [155, 155], "shear_modulus_bounds_GPa": [99.4, 99.7], "universal_anisotropy_index": 0.01, "bulk_over_shear_modulus": 1.55, "young_moduli_along_x_y_z_GPa": [242, 242, 238], "linear_compressibilities_along_x_y_z_per_TPa": [2.15, 2.15, 2.16], "longitudinal_sound_speed_km_per_s": 6.3, "transverse_sound_speed_km_per_s": 3.71, "mean_sound_speed_km_per_s": 4.11, "debye_temperature_K": 511, "minimum_lattice_thermal_conductivity_W_per_m_K": 1.3}, "structure": {"cell": {"a": 5.794, "c": 7.095}, "sites": [["Ba", "1a", 0, 0, 0], ["Ba", "2d", "1/3", "2/3", 0.3405], ["Pd", "1b", 0, 0, 0.5], ["Sn", "2d", "1/3", "2/3", 0.8332], ["O", "3e", 0.5, 0, 0], ["O", "6i", 0.1651, 0.8349, 0.6661]], "relaxed_in": "r²SCAN", "starting_structure": "a calculated one from the Alexandria database"}, "ground_state": {"method": "r²SCAN", "program": "dft", "energy_above_hull_meV_per_atom": 57, "magnetic_order": "none"}, "run_times": {"this_property": ["r²SCAN relaxation in a fixed cell for the elastic constants, 4 runs (15 atoms, 288 k-points): from 20 s (3 steps) to 29 s (5 steps) on 16 vCPUs (Intel Xeon), summing to 95 s."]}}